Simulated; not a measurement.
{"formula": "CaLaCuAl", "space_group": "F-43m", "property": "plasma frequency and Fermi velocity", "method": {"name": "r²SCAN", "program": "The DFT code and BoltzTraP2 26.3.1", "known_error": "In our tests on 28 metals, its plasma frequencies missed the measured ones by 13% in the median and were mostly too high, most of all in the magnets Fe and FeSn, at 1.7 and 2.6 times the measured."}, "notes": ["BoltzTraP2 interpolated the bands from 195 irreducible k-points. The sums over the Fermi surface are at 300 K, without spin–orbit coupling. The plasma frequency is Drude's, unscreened. All electrons are taken to have one mean free path λ, which isn't calculated. Correlations that make electrons heavier are left out."], "values": {"plasma_frequency_eV": 4.16, "rms_fermi_velocity_1e5_m_per_s": 4.73, "resistivity_times_mean_free_path_1e-16_ohm_m2": 14.5}, "structure": {"cell": {"a": 7.402}, "sites": [["Ca", "4a", 0, 0, 0], ["La", "4b", 0.5, 0.5, 0.5], ["Cu", "4c", 0.25, 0.25, 0.25], ["Al", "4d", 0.75, 0.75, 0.75]], "relaxed_in": "r²SCAN", "starting_structure": "a calculated one from the Alexandria database"}, "ground_state": {"method": "r²SCAN", "program": "dft", "energy_above_hull_meV_per_atom": 120, "magnetic_order": "none"}, "notes_on_the_results": {"notes": ["On their own k-mesh, these sums have 0.75 states per eV and atom at the Fermi level."]}, "run_times": {"this_property": ["r²SCAN single point with band energies, 5 runs (4 atoms, 432 k-points): from 8 s (bands at 35 k-points) to 22 s (bands at 320 k-points) on 4 vCPUs (AMD EPYC), summing to 78 s.", "BoltzTraP2, band interpolation and Boltzmann transport, 3 runs (4 atoms): from 6 s (3 bands, 35 irreducible k-points) to 10 s (4 bands, 195 irreducible k-points) on 4 vCPUs (Intel Xeon), summing to 23 s.", "Together these used 6.7 vCPU-minutes."]}}